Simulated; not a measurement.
{"film": "amorphous Ga–Zn oxide (Ga:Zn = 1:1)", "defect": "one added H", "method": "Plane-wave PAW DFT in VASP 6.6.1, with the potentials In_d, Ga_d_GW, Zn, O and H, at 450 eV, in a periodic amorphous cell of about 72 metal atoms, made self-consistent at the one k-point (¼, ¼, ¼). Each run begins with a rough one in PBEsol, which in a charged cell gives a BRMIX warning, as it starts from neutral atoms. Every run is a single point at a structure that r²SCAN relaxed in our DFT code, in a cell that a learned potential had quenched. A defect's structure is a minimum from a search about one site. It needn't be the lowest there, nor its charge the stable one. The cell has one defect for about 100 O, and a uniform background cancels any charge. Its O are matched to the perfect film's by the least movement, which also names any vacant site, and a distance from the defect is from the nearest of that site and its H. r²SCAN and LAK are meta-GGAs, and HSE06 is a screened hybrid. A shift is a core electron's binding energy, as XPS sees it, less its element's mean in the perfect cell. An initial-state shift has no hole, and is that of the depth of r²SCAN's 1s level, for the metals too. A shift with the hole comes from the cost in total energy of taking an electron from one atom's O 1s, In 3d, Ga 2p or Zn 2p shell and out of the cell, while the valence electrons relax, without spin, and the atoms and the other core electrons are held. That cost less the 1s level's depth is set against its mean over eight O, or two atoms of that metal, drawn at random from the perfect cell, and the difference is added to the initial-state shift. A defect's cell is aligned with the perfect one on the levels of the half of the atoms that lie furthest from the defect. The atoms described are any hydroxyl's O, the nearest metal to any H on metal and, where electrons are trapped, the nearby metal or pair of metals whose spheres gain most s electrons in r²SCAN. Beside an H, those must also match the metals that hold the electrons in our DFT code. If that leaves no O or no metal, the most changed one is added, which is that within 4 Å whose 1s level the defect moves most, up or down. In, Ga and Zn count as bonded to O within 2.65, 2.35 and 2.5 Å, and to H within 2.45, 2.2 and 2.25, and H to O within 1.3. Sites with no such form, which can be most of them, give no value. Two sites that lead to one form count once, and a quantity is over those that have it in all its methods.", "film's_making": "The film is modelled by 8 cubic, periodic and stoichiometric cells of 162 atoms, with no surface and no hydrogen of their own. A learned potential cooled each from a melt, at 10 K/ps from 1,900 to 700 K, at no pressure. r²SCAN relaxed the cells to zero pressure, though a cube keeps a shear stress of about 1 GPa, and aged them: it put a vacancy (neutral, and +2) or a proton at each O, or a hydride beside each metal atom, relaxed, undid that and relaxed again, and kept any form that was over 0.04 eV lower with no O–O or metal–metal bond. A wider search can still find lower ones. A sputtered or ALD film isn't made so, and its structure may differ.", "known_errors": "An initial-state shift can have the wrong sign beside a defect: in our first 450 or so defects, r²SCAN's hole added 0.4 to 1.0 eV at a hydroxyl, and took 0.3 to 1.0 eV from a metal with trapped electrons, 0.2 ± 0.1 from a hydride's metal and 0.1 ± 0.2 from an O beside a vacancy. Beside a charged defect that was alone, with no free carriers, the shifts would be roughly 0.2 eV higher for each positive charge and lower for each negative one, which can be 100% of them, and that isn't added. The few drawn atoms leave the zero of the shifts with a hole unsure by about 0.04 eV, or 8% of a shift of 0.5 eV. In five defects' cells, a cutoff of 600 eV or four k-points moved r²SCAN's shifts by at most 0.01 eV, or 2% of their mean size. Between gases, such shifts were within about 5% of those of PySCF with all electrons, though each metal had only two or three gases. No larger cell was tried, and no second code has repeated a film.", "lab_check": "Against hydroxyls' measured O 1s shifts in eight crystalline hydroxides and oxyhydroxides, r²SCAN's were 14% (0.16 eV) off on average, mostly too small, which passes our bar of 25%. LAK's and HSE06's were 12% off. In amorphous InGaZnO₄, ZnGa₂O₄ and ZnAl₂O₄, seven separations of O 1s from a metal's line, less the same in that metal's own oxide, were 92% (0.23 eV) off in r²SCAN, which misses that bar, though the sources themselves scatter by 0.1 to 0.3 eV. The shifts of metal–metal bonds in GaSe and InSe had the right sign and were 33% too small, but are too few for a test. No shift at a vacancy or a hydride was checked.", "summary_of": "XPS shifts", "density_g/cm³": 5.17, "cells": 8, "the Ga 2p shift of a metal with a share of the trapped electrons at charge −1 (with two electrons trapped on metals), with the hole, in eV": {"values": 38, "how_many_of_those_are_of_a_form_that": {"leaves a lasting rearrangement of the film": 23, "is of a sort that in HSE06 is almost never as stable as charge +1, except in Ga-rich films with no In": 38, "is shallow in r²SCAN, and may ionise in a larger cell": 1, "lies over another that a wider search found at its site": 5}, "mean": {"r²SCAN": -0.52, "LAK": -0.53, "HSE06": -0.58}, "standard_deviation": {"LAK": 0.27, "HSE06": 0.28}, "least": {"r²SCAN": -1.06, "LAK": -1.1, "HSE06": -1.17}, "most": {"r²SCAN": 0.06, "HSE06": 0.05}}, "the Ga 2p shift of the most changed metal within 4 Å at charge +1, with the hole, in eV": {"values": 18, "how_many_of_those_are_of_a_form_that": {"leaves a lasting rearrangement of the film": 7}, "mean": {"r²SCAN": 0.31, "LAK": 0.33, "HSE06": 0.33}, "standard_deviation": {"r²SCAN": 0.29, "LAK": 0.3, "HSE06": 0.31}, "least": {"r²SCAN": -0.39, "LAK": -0.39, "HSE06": -0.42}, "most": {"r²SCAN": 0.73, "LAK": 0.8, "HSE06": 0.78}, "mean_by_the_atom's_neighbours,_or_for_a_hydroxyl's_H_by_its_O's": {"4 O (14 values)": {"r²SCAN": 0.28, "LAK": 0.28, "HSE06": 0.29}, "5 O (4 values)": {"r²SCAN": 0.43, "LAK": 0.49, "HSE06": 0.45}}}, "the Ga 2p shift of the nearest metal to an H on metal at charge −1, with the hole, in eV": {"values": 9, "how_many_of_those_are_of_a_form_that": {"is of a sort that usually isn't the lowest at this charge": 9, "leaves a lasting rearrangement of the film": 3, "lies over another that a wider search found at its site": 2}, "mean": {"LAK": -0.25, "HSE06": -0.29}, "standard_deviation": {"r²SCAN": 0.2, "LAK": 0.19}, "least": {"r²SCAN": -0.49, "LAK": -0.45, "HSE06": -0.52}, "most": {"r²SCAN": 0.18, "LAK": 0.17, "HSE06": 0.18}}, "the O 1s shift of a hydroxyl's O at charge +1, with the hole, in eV": {"values": 32, "how_many_of_those_are_of_a_form_that": {"leaves a lasting rearrangement of the film": 12, "lies over another that a wider search found at its site": 2}, "mean": {"r²SCAN": 1.47, "LAK": 1.59, "HSE06": 1.5}, "standard_deviation": {"r²SCAN": 0.35, "LAK": 0.35, "HSE06": 0.36}, "least": {"r²SCAN": 0.77, "LAK": 0.9, "HSE06": 0.78}, "most": {"r²SCAN": 2.2, "LAK": 2.32, "HSE06": 2.26}, "mean_by_the_atom's_neighbours,_or_for_a_hydroxyl's_H_by_its_O's": {"Ga2 (6 values)": {"r²SCAN": 1.72, "LAK": 1.85, "HSE06": 1.77}, "GaZn (12 values)": {"r²SCAN": 1.4, "LAK": 1.53, "HSE06": 1.43}, "GaZn2 (9 values)": {"r²SCAN": 1.31, "LAK": 1.42, "HSE06": 1.33}, "Zn3 (5 values)": {"r²SCAN": 1.62, "LAK": 1.73, "HSE06": 1.64}}}, "the O 1s shift of a hydroxyl's O at charge −1 (with two electrons trapped on metals), with the hole, in eV": {"values": 33, "how_many_of_those_are_of_a_form_that": {"leaves a lasting rearrangement of the film": 21, "is of a sort that in HSE06 is almost never as stable as charge +1, except in Ga-rich films with no In": 33, "lies over another that a wider search found at its site": 6, "is shallow in r²SCAN, and may ionise in a larger cell": 2}, "mean": {"r²SCAN": 0.82, "LAK": 0.92, "HSE06": 0.82}, "standard_deviation": {"r²SCAN": 0.44, "LAK": 0.44, "HSE06": 0.45}, "least": {"r²SCAN": 0.03, "LAK": 0.09, "HSE06": -0.01}, "mean_by_the_atom's_neighbours,_or_for_a_hydroxyl's_H_by_its_O's": {"GaZn (12 values)": {"r²SCAN": 0.89, "LAK": 1.0, "HSE06": 0.9}, "GaZn2 (8 values)": {"r²SCAN": 0.99, "LAK": 1.09, "HSE06": 0.99}, "Zn2 (6 values)": {"r²SCAN": 0.58, "LAK": 0.69, "HSE06": 0.57}, "Zn3 (6 values)": {"r²SCAN": 0.63, "LAK": 0.71, "HSE06": 0.6}}}, "the O 1s shift of the most changed O within 4 Å at charge −1, with the hole, in eV": {"values": 34, "how_many_of_those_are_of_a_form_that": {"leaves a lasting rearrangement of the film": 9, "is of a sort that usually isn't the lowest at this charge": 34, "relaxes to another structure in HSE06": 1, "lies over another that a wider search found at its site": 2}, "mean": {"r²SCAN": -0.39, "LAK": -0.4, "HSE06": -0.4}, "standard_deviation": {"r²SCAN": 0.43, "LAK": 0.44, "HSE06": 0.45}, "least": {"r²SCAN": -1.37, "LAK": -1.41, "HSE06": -1.42}, "most": {"r²SCAN": 0.59, "LAK": 0.62, "HSE06": 0.62}, "mean_by_the_atom's_neighbours,_or_for_a_hydroxyl's_H_by_its_O's": {"Ga2Zn (9 values)": {"r²SCAN": -0.42, "LAK": -0.42, "HSE06": -0.43}, "Ga2Zn2 (6 values)": {"r²SCAN": -0.3, "LAK": -0.32, "HSE06": -0.32}, "GaZn2 (8 values)": {"r²SCAN": -0.72, "LAK": -0.74, "HSE06": -0.75}, "GaZn3 (6 values)": {"r²SCAN": -0.24}}}, "the Zn 2p shift of a metal with a share of the trapped electrons at charge −1 (with two electrons trapped on metals), with the hole, in eV": {"values": 27, "how_many_of_those_are_of_a_form_that": {"lies over another that a wider search found at its site": 7, "is of a sort that in HSE06 is almost never as stable as charge +1, except in Ga-rich films with no In": 27, "is shallow in r²SCAN, and may ionise in a larger cell": 3, "leaves a lasting rearrangement of the film": 19}, "mean": {"r²SCAN": -0.09, "LAK": -0.14, "HSE06": -0.16}, "standard_deviation": {"r²SCAN": 0.37, "LAK": 0.39, "HSE06": 0.4}, "least": {"r²SCAN": -0.7, "LAK": -0.8, "HSE06": -0.79}, "mean_by_the_atom's_neighbours,_or_for_a_hydroxyl's_H_by_its_O's": {"2 O (5 values)": {"r²SCAN": 0.29, "LAK": 0.25, "HSE06": 0.24}, "3 O (22 values)": {"r²SCAN": -0.18, "LAK": -0.23, "HSE06": -0.25}}}, "the Zn 2p shift of the most changed metal within 4 Å at charge +1, with the hole, in eV": {"values": 14, "how_many_of_those_are_of_a_form_that": {"leaves a lasting rearrangement of the film": 5, "lies over another that a wider search found at its site": 2}, "mean": {"r²SCAN": 0.37, "LAK": 0.37, "HSE06": 0.38}, "standard_deviation": {"r²SCAN": 0.38, "LAK": 0.38, "HSE06": 0.4}, "least": {"r²SCAN": -0.18, "LAK": -0.18}, "most": {"r²SCAN": 0.92, "LAK": 0.94, "HSE06": 0.94}}, "the Zn 2p shift of the nearest metal to an H on metal at charge −1, with the hole, in eV": {"values": 25, "how_many_of_those_are_of_a_form_that": {"leaves a lasting rearrangement of the film": 6, "is of a sort that usually isn't the lowest at this charge": 25, "relaxes to another structure in HSE06": 1}, "mean": {"r²SCAN": -0.05, "LAK": -0.07, "HSE06": -0.1}, "standard_deviation": {"r²SCAN": 0.3, "LAK": 0.31, "HSE06": 0.32}, "least": {"r²SCAN": -0.55, "LAK": -0.57, "HSE06": -0.63}, "most": {"r²SCAN": 0.54, "LAK": 0.56, "HSE06": 0.51}, "mean_by_the_atom's_neighbours,_or_for_a_hydroxyl's_H_by_its_O's": {"3 O and 1 H (17 values)": {"r²SCAN": 0.05, "LAK": 0.03, "HSE06": 0.01}, "4 O and 1 H (8 values)": {"LAK": -0.27, "HSE06": -0.32}}}, "the change from the perfect film in the mean initial-state shift of the O other than a hydroxyl's within 4 Å of the defect at charge +1, in eV": {"values": 32, "how_many_of_those_are_of_a_form_that": {"leaves a lasting rearrangement of the film": 12, "lies over another that a wider search found at its site": 2}, "mean": {"r²SCAN": 0.1}, "standard_deviation": {"r²SCAN": 0.09}, "least": {"r²SCAN": -0.18}, "most": {"r²SCAN": 0.25}}, "the change from the perfect film in the mean initial-state shift of the O other than a hydroxyl's within 4 Å of the defect at charge −1 (with two electrons trapped on metals), in eV": {"values": 33, "how_many_of_those_are_of_a_form_that": {"leaves a lasting rearrangement of the film": 21, "is of a sort that in HSE06 is almost never as stable as charge +1, except in Ga-rich films with no In": 33, "lies over another that a wider search found at its site": 6, "is shallow in r²SCAN, and may ionise in a larger cell": 2}, "mean": {"r²SCAN": -0.05}, "standard_deviation": {"r²SCAN": 0.1}}, "the change from the perfect film in the mean initial-state shift of the O within 4 Å of the defect at charge −1, in eV": {"values": 34, "how_many_of_those_are_of_a_form_that": {"leaves a lasting rearrangement of the film": 9, "is of a sort that usually isn't the lowest at this charge": 34, "relaxes to another structure in HSE06": 1, "lies over another that a wider search found at its site": 2}, "mean": {"r²SCAN": -0.14}, "standard_deviation": {"r²SCAN": 0.1}, "least": {"r²SCAN": -0.29}, "most": {"r²SCAN": 0.05}}, "the change from the perfect film in the number of the cell's O other than a hydroxyl's with an initial-state shift of over +0.8 eV at charge +1": {"values": 32, "how_many_of_those_are_of_a_form_that": {"leaves a lasting rearrangement of the film": 12, "lies over another that a wider search found at its site": 2}, "mean": {"r²SCAN": 0.69}, "standard_deviation": {"r²SCAN": 0.93}, "least": {"r²SCAN": -1.0}, "most": {"r²SCAN": 3.0}}, "the change from the perfect film in the number of the cell's O other than a hydroxyl's with an initial-state shift of over +0.8 eV at charge −1 (with two electrons trapped on metals)": {"values": 33, "how_many_of_those_are_of_a_form_that": {"leaves a lasting rearrangement of the film": 21, "is of a sort that in HSE06 is almost never as stable as charge +1, except in Ga-rich films with no In": 33, "lies over another that a wider search found at its site": 6, "is shallow in r²SCAN, and may ionise in a larger cell": 2}, "mean": {"r²SCAN": -0.33}, "standard_deviation": {"r²SCAN": 0.92}, "least": {"r²SCAN": -4.0}, "most": {"r²SCAN": 1.0}}, "the change from the perfect film in the number of the cell's O with an initial-state shift of over +0.8 eV at charge −1": {"values": 34, "how_many_of_those_are_of_a_form_that": {"leaves a lasting rearrangement of the film": 9, "is of a sort that usually isn't the lowest at this charge": 34, "relaxes to another structure in HSE06": 1, "lies over another that a wider search found at its site": 2}, "mean": {"r²SCAN": -0.76}, "standard_deviation": {"r²SCAN": 1.05}, "least": {"r²SCAN": -3.0}, "most": {"r²SCAN": 2.0}}}